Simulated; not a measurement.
{"formula": "C8HF7N2", "space_group": "P3_2", "property": "band gap", "method": {"name": "HSE06, without phonons or spin–orbit coupling, but for the values that name the coupling", "program": "dft", "known_error": "In our tests on crystals of molecules or rare-gas atoms, HSE06's gap was 2 to 4.6 eV narrower than our G₀W₀'s and 3.8 narrower than one measured band gap, though 0.3 above one edge of absorption."}, "structure": {"cell": {"a": 12.856, "c": 4.321}, "sites": [["C", "3a", 0.0111, 0.3196, 0], ["C", "3a", 0.0898, 0.2952, 0.1743], ["C", "3a", 0.2064, 0.3827, 0.3219], ["C", "3a", 0.2826, 0.0775, 0.2271], ["C", "3a", 0.3596, 0.1693, 0.0287], ["C", "3a", 0.4165, -0.0046, 0.2467], ["C", "3a", 0.4647, 0.1732, 0.9452], ["C", "3a", 0.4934, 0.0874, 0.0555], ["H", "3a", 0.1275, 0.0951, 0.3091], ["N", "3a", 0.052, 0.1785, 0.178], ["N", "3a", 0.1735, 0.0492, 0.343], ["F", "3a", 0.0867, 0.5302, 0.005], ["F", "3a", 0.0791, 0.7539, 0.8362], ["F", "3a", 0.1538, 0.7087, 0.4435], ["F", "3a", 0.1958, 0.4634, 0.4964], ["F", "3a", 0.331, 0.2482, 0.9175], ["F", "3a", 0.4999, 0.4042, 0.295], ["F", "3a", 0.5406, 0.2571, 0.7511]], "relaxed_in": "r²SCAN+rVV10", "starting_structure": "a measured one from the Crystallography Open Database"}, "values": {"band_gap_eV": 4.23, "gap_type": "direct", "valence_top_at": "K", "conduction_bottom_at": "K", "least_direct_gap_eV": 4.23, "band_gap_with_spin_orbit_eV": 4.23}, "ground_state": {"method": "r²SCAN+rVV10", "program": "dft", "energy_above_hull_meV_per_atom": 268, "band_gap_eV": 3.4, "magnetic_order": "none"}, "notes_on_the_results": {"notes": ["The conduction bands are as low at M, to within 0.01 eV.", "Spin–orbit coupling doesn't change the gap in r²SCAN on this structure, and so is taken not to change HSE06's.", "The remaining notes are on the crystal's structure and ground state.", "Its volume ends 8% smaller and its cell's c ends 13% shorter than in the measured structure from which it began. The calculation leaves out thermal and zero-point expansion."]}, "run_times": {"this_property": ["HSE06 single point with band energies (54 atoms, 20 k-points, bands at 3 k-points): 52 s on 16 vCPUs (AMD EPYC).", "r²SCAN single point (54 atoms, 18 k-points): 38 s on 4 vCPUs (Intel Xeon).", "r²SCAN single point (54 atoms, 81 k-points): 26 s on 16 vCPUs (Intel Xeon).", "r²SCAN single point with band energies, 2 runs (54 atoms, 18 k-points): 27 s (bands at 10 k-points) and 31 s (bands at 27 k-points) on 16 vCPUs (Intel Xeon).", "r²SCAN+SOC single point with band energies (54 atoms, 18 k-points, with a search for the band edges over many further k-points): 3.7 min on 16 vCPUs (Intel Xeon).", "Together these used 98 vCPU-minutes.", "Of these, the runs added for a study of the band edges with spin–orbit coupling (methods run: r²SCAN, r²SCAN+SOC) used 84 vCPU-minutes.", "A calculation may also rest on runs that weren't added for it."]}}